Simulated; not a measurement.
{"film": "amorphous In–Ga–Zn oxide (In:Ga:Zn = 1:1:2)", "defect": "a proton", "series": "Protons in whole cells of amorphous In–Ga–Zn oxides, from film to film", "method": "Plane-wave PAW DFT in our DFT code, at the one k-point (¼, ¼, ¼) and at the film's own fixed lattice. r²SCAN found the structures, with the middle of a smooth cutoff at 330 eV in the searches and then at 540 eV. HSE06, DD-PBE0 and HISS are single points at those structures, at 510 eV. DD-PBE0 has 1/ε∞ = 0.28 of exact exchange, by the film's calculated ε∞, and HISS is a double range-separated hybrid. An even number of electrons was relaxed without spin, and then tested for a lower magnetic state in r²SCAN, but not in the hybrids. \"HSE06, relaxed\" has each structure converged again in HSE06. The search alone was at the k-point (½, ½, ½). A site is named by the metals about its O in the perfect film. The proton was relaxed from three starts on every O, and from more on the lower ones, with no anneal of the film. The hydride was relaxed in holes throughout the cell, and again about the lowest. A minimum or a hop wasn't kept if its atoms that move over 0.5 Å are 20 or more, and form a chain across the cell, and so join their own images. A glass can relax for good when it's disturbed. So at low or limiting minima the defect was undone and the film relaxed, and any gain of over 0.05 eV was added back there, and at each minimum that is nearer to that film than to the first. That test can miss a gain, so a low site may still owe some of its depth to one. It can also find a gain that a form hadn't taken, which puts that form too high. At −1, H was also searched throughout the cell as a hydroxyl beside two electrons that metals trap, mostly by drawing two metals together as the O between them made way. That search was at (¼, ¼, ¼), and passed over any form whose undoing left the glass itself lower. Each such form has its own correction for images. It had no hops, so how fast it arises is unknown. The table's energies are r²SCAN single points at 540 eV on the search's structures. An O's lowest minimum may also be one that the search for hops came upon, and the low sites were searched hardest. The cell's lowest were relaxed again at 540 eV. A linear fit of ours, of the hybrids' energies to interatomic distances, then picked any further minima of charge +1 that a hybrid might put under the lowest, and up to three of those were converged too. One was passed over if it lay in another relaxed film, or if its own or a neighbour's undoing showed a gain in r²SCAN, or by that fit one of over half its depth in a hybrid. No value is the fit's. A formation energy has the Fermi level at the same method's conduction edge, with the atoms at rest, counts O from ½O₂ and H from ½H₂, and has Kumagai and Oba's correction for a charge's images, as the mean over the cell's converged structures at that charge. The level is the Fermi level at which the lowest forms that were found at the two charges tie, wherever they lie in the cell. It's counted from that edge, so one in the gap is negative. Lengths, charges and harmonic wavenumbers are r²SCAN's. In, Ga and Zn count as bonded to O within 2.65, 2.35 and 2.5 Å, and to H within 2.45, 2.2 and 2.25. A bond to O is broken or made if it passes that by 0.15 Å on both sides.", "film's_making": "The film is modelled by 8 cubic, periodic and stoichiometric cells of 162 atoms, with no surface and no hydrogen of their own. A learned potential cooled each from a melt, at 30 K/ps from 1,900 to 700 K, at no pressure. Most compositions were cooled more slowly, but those like this one then tend to crystallise. r²SCAN relaxed the cells to zero pressure, though a cube keeps a shear stress of about 1 GPa, and aged them: it put a vacancy (neutral, and +2) or a proton at each O, or a hydride beside each metal atom, relaxed, undid that and relaxed again, and kept any form that was over 0.04 eV lower with no O–O or metal–metal bond. A wider search can still find lower ones. A sputtered or ALD film isn't made so, and its structure may differ.", "known_errors": "In six cells of different compositions, r²SCAN's search for the proton went on with more starts at every O and about 70% more hops, which lowered the lowest site in one, by 0.06 eV. An anneal by a learned potential, of 32 ps at up to 900 K, then led to a deeper site in two, by 0.12 and 0.18 eV (9 and 15% of the long-range barrier), or in all six, by up to 0.5, if changes that span the cell count. None of those cells was of lowered density. Some of a site's depth in a hybrid may be a gain of the film's that r²SCAN lacks. The remaining tests were of defects at single sites in such films. Forms in five compositions were relaxed again in cells eight times as large, in r²SCAN at the lower cutoff and with no new search. Some bare vacancies then gave their electrons to the band, and fell by 0.4 to 1.5 eV (30% of r²SCAN's gap or more), so the small cell can hold forms that a film wouldn't. They were all three neutral ones whose filled level lay within 0.3 eV of the conduction edge, three of 13 from there to 0.7, and seven of nine at +1 within 0.6, but none of 13 deeper forms. With electrons kept at the defect, 39 levels moved by 0.05 eV (root mean square; 4% of that gap), and 81 formation energies by 0.06, but 20 others, in which more than five atoms move over 0.5 Å, by 0.18 (15%). At the same structures, 16 r²SCAN levels differed in VASP by 0.04 eV, and 40 formation energies by 0.07 (root mean squares; 3 and 5% of the gap). From each method's conduction edge, 29 levels lay on average 0.57 eV higher in r²SCAN than in the RPA with G₀W₀'s edge, and 0.40 higher in HSE06 (19 and 14% of G₀W₀'s gap). DD-PBE0's and HISS's differed from the RPA's by 2 and 5% of it (root mean squares), though their gaps are 17% wider. Those tests were made before the hydroxyl was searched at −1. With about twice the starts its energy stayed within 0.05 eV at 17 of 24 sites, fell at six, by up to 0.3 eV (about 25% of r²SCAN's gap), and rose at one, by 0.4. A site then also starts from the whole cell's other minima, which lowered about one in eight, by a median of 0.3 eV and up to 1.2. Others may be missed by as much. In cells eight times as large, 20 forms with two electrons trapped beside one H were relaxed again too. Five of the nine whose filled level lay over r²SCAN's conduction edge or within 0.3 eV of it gave them to the band, but none of 11 deeper ones. With their electrons kept, their levels moved by 0.05 eV (root mean square; 3% of r²SCAN's gap). With the hydroxyl, 13 r²SCAN levels differed in VASP by 0.02 eV (2% of the gap), and 11 lay on average 0.57 eV over the RPA's, HSE06's 0.36 over, DD-PBE0's 0.04 under and HISS's 0.06 over (19, 12, 1 and 2% of G₀W₀'s gap). The correction for images puts its whole charge at the H, which by a model of two point charges lowers its level by about 0.02 eV.", "lab_check": "We found no measured thermodynamic level or formation energy of this defect in an amorphous film, so those and their trends with composition are unchecked. r²SCAN and HSE06 make H a shallow donor in crystalline ZnO, In₂O₃ and β-Ga₂O₃, as H or muonium is observed to be, while DD-PBE0 and HISS put its (+1/−1) level 0.3 eV under β-Ga₂O₃'s conduction edge. In dense amorphous InGaZnO₄ each method makes the lowest H⁺ stabler than the lowest H⁻ up to the conduction edge, in all eight cells, and in HSE06 no neutral atom was stable at any of 58 sites, as measured carriers and muons imply. A hydroxyl beside two trapped electrons, which was searched after that check, is stabler than the cell's lowest H⁺ at the edge in one of them in DD-PBE0 and HISS, and in none in r²SCAN or HSE06. With no bar set, H⁻'s filled level there (at the 50 or so sites where it stood out from the valence band) was on average 27% shallower in HSE06 than a measured state that grows with H but may be OH's, and 3 to 6% deeper in HISS and DD-PBE0. Five of hydrogen's harmonic wavenumbers in crystalline ZnO and In₂O₃ were 5.3% from measured ones in r²SCAN (root mean square, with the stretches' anharmonicity taken out), which just misses our bar of 5%. HSE06's gap of amorphous InGaZnO₄ is 21% under measured ones, and DD-PBE0's and HISS's are 8 to 9% over.", "cell": {"name": "cell 5", "atoms": "In18 Ga18 Zn36 O90", "side_Å": 12.83, "film's_density_g/cm³": 5.67, "defects_per_cm³": "5e+20"}, "table_in_r²SCAN": {"columns": "the O and its metals; and at its lowest minimum, H's distances to that O and to the next in Å, the furthest move of an atom of the film in Å, and the energy. Energies are in eV, over the table's lowest.", "rows": ["72 Zn4 0.975 2.05 0.6 0.80", "73 In2Zn2 0.992 1.79 0.6 0.68", "74 GaZn2 1.008 1.71 0.3 0.45", "75 InGaZn 0.992 2.03 0.5 0.86", "76 Ga2Zn 0.981 2.09 1.1 1.33", "77 In3Zn 1.010 1.67 0.4 1.71", "78 InGaZn2 0.993 1.89 0.6 1.14", "79 In2GaZn 1.005 1.58 1.0 1.10", "80 GaZn2 0.979 2.15 1.1 0.43", "81 InGaZn2 0.975 2.10 0.4 1.34", "82 In2Zn 0.978 2.22 0.3 0.82", "83 Zn4 0.982 1.82 1.0 0.33", "84 Zn4 1.067 1.40 1.3 0.45", "85 InGaZn 0.996 1.83 1.4 0.74", "86 In2GaZn 1.026 1.57 0.6 1.37", "87 GaZn3 1.019 1.61 1.0 1.27", "88 In2Zn2 0.969 2.25 0.7 1.17", "89 InGaZn2 0.978 2.17 0.8 1.21", "90 InZn3 0.971 2.43 1.1 0.72", "91 InGa2 0.991 1.74 1.1 0.02", "92 InGaZn2 0.985 2.00 1.0 1.33", "93 GaZn2 0.972 2.02 1.3 0.78", "94 GaZn3 1.013 1.64 1.1 0.58", "95 Ga2Zn 1.025 1.71 0.5 1.12", "96 In3Zn 1.013 1.69 1.4 1.05", "97 InGaZn 1.002 1.76 1.1 0.63", "98 Zn4 0.971 2.29 1.9 0.76", "99 InGaZn2 0.989 1.74 0.5 1.32", "100 InZn3 0.998 1.83 0.9 1.14", "101 In3Zn 1.049 1.41 0.5 0.80", "102 In2Ga 0.974 2.44 0.3 0.80", "103 InGaZn2 1.040 1.52 0.6 1.18", "104 InGaZn 0.985 1.90 1.4 0.53", "105 GaZn3 0.996 1.69 0.5 1.17", "106 GaZn2 0.995 1.90 0.3 1.26", "107 In3Ga 0.976 1.88 0.7 1.74", "108 In3Zn 0.978 2.06 0.8 0.73", "109 Ga2Zn 0.985 2.04 0.7 1.40", "110 InGa2 1.031 1.66 0.6 1.40", "111 Ga2Zn 0.973 2.38 0.2 1.14", "112 Ga2Zn2 0.979 1.96 0.8 1.56", "113 Ga2Zn 1.014 1.63 0.3 1.35", "114 InGa2Zn 1.003 1.65 0.9 1.03", "115 InGaZn 0.974 2.11 0.3 0.64", "116 In2Zn2 1.014 1.56 0.7 0.84", "117 InGaZn 0.978 2.47 1.2 0.83", "118 InGaZn 0.991 1.80 1.2 0.00", "119 GaZn2 0.974 2.30 0.2 0.52", "120 In3Zn 0.982 2.07 0.9 1.22", "121 Ga2Zn 1.015 1.76 0.5 1.22", "122 InGaZn2 0.997 1.71 0.3 1.33", "123 InGaZn 0.987 1.91 1.2 0.65", "124 GaZn2 0.981 2.03 0.3 0.88", "125 In2GaZn 1.007 1.62 1.1 0.29", "126 InGaZn 1.003 1.73 0.5 0.92", "127 InGa2 0.974 2.15 0.2 1.37", "128 GaZn3 0.977 2.10 1.9 0.50", "129 InGaZn 0.983 1.94 0.9 0.56", "130 InZn3 0.976 2.36 1.1 0.52", "131 InZn2 0.984 2.05 0.7 0.67", "132 In2Ga 1.022 1.67 1.9 1.03", "133 In2Zn2 0.982 2.04 0.6 1.11", "134 Ga2Zn 0.991 1.92 0.4 1.31", "135 In2Zn2 0.973 2.21 0.6 1.17", "136 Ga2Zn 0.986 2.08 0.3 1.12", "137 Ga2Zn 0.979 2.15 0.6 1.57", "138 In2GaZn 1.006 1.63 0.7 1.90", "139 In3Zn 0.975 2.30 0.5 0.81", "140 In3Zn 0.978 2.19 1.9 0.80", "141 In2Zn 1.016 1.61 1.1 0.54", "142 InZn2 0.978 2.29 0.5 0.56", "143 In2Zn2 0.980 1.94 0.9 1.46", "144 InZn3 0.975 2.17 0.4 0.61", "145 InGaZn 0.969 2.08 0.3 0.47", "146 In2GaZn 0.975 2.04 0.3 0.47", "147 InZn2 0.989 1.75 0.3 0.23", "148 In3 0.981 1.91 0.2 1.07", "149 In2Zn2 0.982 1.88 1.6 0.50", "150 In2Zn2 0.999 1.64 0.3 0.99", "151 GaZn2 0.972 2.46 0.5 0.77", "152 GaZn3 1.012 1.70 1.1 1.03", "153 InGaZn 0.982 2.05 0.5 0.70", "154 In2GaZn 0.970 2.20 0.8 1.22", "155 In2Zn2 0.978 2.11 1.0 1.02", "156 InGaZn2 1.000 1.91 0.8 1.03", "157 Zn4 0.984 1.83 1.5 0.83", "158 GaZn3 0.984 1.82 0.5 1.26", "159 Ga2Zn 1.005 1.65 1.2 1.33", "160 InZn2 0.967 2.80 1.1 0.25", "161 InGaZn 1.020 1.63 1.3 0.17"], "mean_eV": 0.92, "standard_deviation_eV": 0.39, "mean_by_metals_eV": {"InZn2": "0.43 at 4 sites", "InGaZn": "0.59 at 13 sites", "Zn4": "0.63 at 5 sites", "GaZn2": "0.73 at 7 sites", "InZn3": "0.75 at 4 sites", "InGa2": "0.93 at 3 sites", "GaZn3": "0.97 at 6 sites", "In2Zn2": "0.99 at 9 sites", "In3Zn": "1.02 at 7 sites", "In2GaZn": "1.06 at 6 sites", "InGaZn2": "1.23 at 8 sites", "Ga2Zn": "1.29 at 10 sites"}}, "cell's_gap_eV": {"r²SCAN": 1.43, "HSE06": 2.56, "DD-PBE0": 3.55, "HISS": 3.47, "HSE06, relaxed": 2.6}, "lowest_at_charge_+1": [{"site": "O 118 (InGaZn)", "its_metals_in_the_perfect_film_(and_how_many_O_each_has)": "Ga at 1.78 Å (4 O), In at 2.05 Å (5 O), Zn at 2.10 Å (5 O)", "hydrogen_is": "a hydroxyl", "hydrogen": [{"nearest_O_Å": 0.991, "next_O_Å": 1.8, "between_those_O_Å": 2.75, "nearest_O's_metals": "Ga at 1.85 Å (4 O), In at 2.16 Å (5 O)", "Bader_charge_e": 0.64}], "H's_wavenumbers_cm⁻¹": [3212, 1115, 737], "film's_change": {"furthest_move": "O by 1.22 Å", "move_over_0.5_Å": "2 O", "bonds_broken": "1 Zn–O"}, "atoms_within_3.5_Å_xyz": "H 0.00 0.00 0.00; O -0.75 -0.33 0.56; O 1.45 0.98 -0.45; Ga -1.71 1.05 1.32; Ga 2.01 0.91 1.37; In -1.43 -2.38 0.60; O -0.79 2.63 1.22; Zn 2.99 -0.32 -0.89; O 3.00 -0.61 1.03; O 1.05 1.03 2.92; In 1.03 2.56 -1.77; O -0.47 -2.52 -2.29", "formation_energy_eV": {"r²SCAN": -1.21, "HSE06": -1.01, "DD-PBE0": -0.58, "HISS": -0.63, "HSE06, relaxed": -0.99}}, {"site": "O 91 (InGa2)", "its_metals_in_the_perfect_film_(and_how_many_O_each_has)": "Ga at 1.83 Å (4 O), Ga at 1.89 Å (4 O), In at 2.05 Å (5 O)", "hydrogen_is": "a hydroxyl", "hydrogen": [{"nearest_O_Å": 0.991, "next_O_Å": 1.74, "between_those_O_Å": 2.67, "nearest_O's_metals": "Ga at 1.86 Å (4 O), In at 2.08 Å (5 O)", "Bader_charge_e": 0.64}], "H's_wavenumbers_cm⁻¹": [3185, 1060, 802], "film's_change": {"furthest_move": "Ga by 1.10 Å", "move_over_0.5_Å": "1 Ga and 2 O", "bonds_broken": "1 Ga–O and 1 Zn–O", "bonds_made": "1 Ga–O"}, "atoms_within_3.5_Å_xyz": "H 0.00 0.00 0.00; O 0.71 0.16 0.68; O -0.90 -0.98 -1.13; Ga -1.45 -2.01 0.40; Ga 0.67 1.45 2.02; In 2.63 -0.23 -0.02; O -1.12 2.31 -1.31; O -1.61 -1.27 2.09; O -1.03 2.12 1.81; Zn 0.43 -2.45 -1.62; In -1.55 0.38 -2.58; O 2.35 1.38 -1.55; O 2.18 -1.34 -1.83; Zn -2.32 0.58 2.05; O -0.09 -3.20 0.12; Zn 0.78 2.68 -1.71; O -3.37 0.41 0.41; O 0.32 1.02 -3.31", "formation_energy_eV": {"r²SCAN": -1.19, "HSE06": -0.98, "DD-PBE0": -0.54, "HISS": -0.56, "HSE06, relaxed": -0.95}}], "lowest_H⁻_at_charge_−1,_from_153_starts": [{"hydrogen_is": "H on metal", "hydrogen": [{"nearest_O_Å": 2.636, "its_metals": "Zn at 1.73 Å (3 O), In at 1.97 Å (5 O)", "Bader_charge_e": -0.46}], "H's_wavenumbers_cm⁻¹": [1367, 770, 617], "film's_change": {"furthest_move": "Zn by 1.23 Å", "move_over_0.5_Å": "1 Zn", "bonds_broken": "1 Zn–O"}, "atoms_within_3.5_Å_xyz": "H 0.00 0.00 0.00; Zn 1.43 0.94 -0.30; In -1.67 -0.38 0.98; O -1.02 -0.90 -2.25; In -0.30 -2.52 -1.08; O 2.26 1.11 1.46; O 1.01 -2.67 0.58; O 0.85 2.86 0.01; O -0.70 -1.20 2.70; Zn 0.70 -0.52 -2.93; O -1.74 1.32 2.15; O -1.86 -2.42 0.30; O 2.39 0.29 -1.90; O -3.07 0.19 -0.57; Ga 0.66 -2.35 2.36; O 1.42 -2.23 -2.17", "formation_energy_eV": {"r²SCAN": 0.98, "HSE06": 0.8, "DD-PBE0": 0.38, "HISS": 0.44, "HSE06, relaxed": 0.77}}, {"hydrogen_is": "H on metal", "hydrogen": [{"nearest_O_Å": 2.838, "its_metals": "Ga at 1.55 Å (3 O)", "Bader_charge_e": -0.38}], "H's_wavenumbers_cm⁻¹": [1932, 628, 604], "film's_change": {"furthest_move": "Ga by 1.24 Å", "move_over_0.5_Å": "1 Ga and 1 Zn", "bonds_broken": "1 Ga–O and 1 Zn–O", "bonds_made": "1 Zn–O"}, "atoms_within_3.5_Å_xyz": "H 0.00 0.00 0.00; Ga -0.34 0.08 1.51; O 0.39 1.66 2.27; In 2.26 1.70 -0.50; O -1.25 1.17 -2.36; O -2.29 0.06 1.85; O -1.50 2.50 0.39; O 0.03 -1.32 2.63; O 2.83 0.20 0.80; O -1.51 -2.68 0.33; O 2.14 0.55 -2.30; Zn 0.48 1.00 -3.15; O 0.79 3.04 -1.25; In -3.14 1.26 0.28; Zn -1.22 2.86 -1.47", "formation_energy_eV": {"r²SCAN": 0.99, "HSE06": 0.8, "DD-PBE0": 0.38, "HISS": 0.43, "HSE06, relaxed": 0.77}}], "level_(+1/−1)_with_H⁻_alone_at_−1,_from_the_conduction_edge_eV": {"r²SCAN": 1.1, "HSE06": 0.9, "DD-PBE0": 0.48, "HISS": 0.53, "HSE06, relaxed": 0.88}, "methods_agree_on_its_sign": true, "lowest_hydroxyls_beside_two_trapped_electrons_at_charge_−1,_from_405_starts": [{"hydrogen_is": "a hydroxyl", "hydrogen": [{"nearest_O_Å": 0.967, "next_O_Å": 2.91, "between_those_O_Å": 3.48, "nearest_O's_metals": "Zn at 2.06 Å (4 O), Zn at 2.13 Å (5 O), In at 2.32 Å (5 O)", "Bader_charge_e": 0.58}], "trapped_electrons": {"of_the_highest_filled_level": "In with 4 O has 18% (and gains 0.70 e), Zn with 3 O has 15% (and gains 0.36 e)", "closest_of_those_metals": "In–Zn at 2.66 Å, against 3.47 in the perfect film"}, "H's_wavenumbers_cm⁻¹": [3733, 744, 717], "film's_change": {"furthest_move": "O by 2.02 Å", "move_over_0.5_Å": "3 O, 2 Zn and 1 In", "bonds_broken": "2 In–O and 2 Zn–O", "bonds_made": "4 Zn–O"}, "atoms_within_3.5_Å_xyz": "H 0.00 0.00 0.00; O 0.11 0.93 -0.26; Zn -1.53 1.50 -1.38; Zn 1.89 1.37 -1.34; In 0.43 2.24 1.62; Zn 0.17 -0.79 -2.79; O 1.10 -2.06 -1.73; O 0.94 0.59 2.76; O -1.61 -0.07 -2.63; O -1.14 -2.92 0.78; Zn 2.76 -1.48 -0.86; Zn 0.00 -3.28 -0.75; O 2.15 2.60 0.44; O 2.50 -2.10 1.00; Zn 2.36 -0.86 2.41", "formation_energy_eV": {"r²SCAN": 0.59, "HSE06": 0.49, "DD-PBE0": 0.14, "HISS": 0.5, "HSE06, relaxed": 0.46}, "notes": ["Here, in r²SCAN, the highest filled level lies over the conduction edge or within 0.3 eV of it, so in a larger cell the band may take its electrons.", "The film doesn't go back once this form is undone, but in r²SCAN stays 0.44 eV over where it began, which could hide a gain of its own."]}, {"hydrogen_is": "a hydroxyl", "hydrogen": [{"nearest_O_Å": 1.002, "next_O_Å": 1.67, "between_those_O_Å": 2.66, "nearest_O's_metals": "Ga at 1.87 Å (4 O), Zn at 1.94 Å (4 O)", "Bader_charge_e": 0.63}], "trapped_electrons": {"of_the_highest_filled_level": "In with 2 O has 40% (and gains 1.05 e)"}, "H's_wavenumbers_cm⁻¹": [2985, 1306, 866], "film's_change": {"furthest_move": "In by 1.58 Å", "move_over_0.5_Å": "1 In and 1 O", "bonds_broken": "3 In–O", "bonds_made": "1 In–O"}, "atoms_within_3.5_Å_xyz": "H 0.00 0.00 0.00; O -0.42 0.79 -0.44; O 1.01 -1.25 0.47; Ga 0.19 0.56 -2.19; Zn -1.28 1.83 0.96; O 1.99 0.33 -1.98; O -0.48 -1.22 -2.55; In 2.48 1.22 1.10; Ga 0.38 -2.80 1.15; O -1.38 0.67 2.65; In 2.64 -1.34 -0.80; O 0.96 2.26 2.13; Ga -1.63 -1.12 2.82; O -2.79 -1.45 1.40; O -0.95 -3.35 -0.04; Zn -0.08 -3.04 -1.73", "formation_energy_eV": {"r²SCAN": 0.81, "HSE06": 0.56, "DD-PBE0": 0.18, "HISS": 0.41, "HSE06, relaxed": 0.52}, "notes": ["Here, in r²SCAN, the highest filled level lies over the conduction edge or within 0.3 eV of it, so in a larger cell the band may take its electrons."]}, {"hydrogen_is": "a hydroxyl", "hydrogen": [{"nearest_O_Å": 0.966, "next_O_Å": 2.76, "between_those_O_Å": 2.98, "nearest_O's_metals": "Ga at 1.89 Å (4 O), Zn at 2.15 Å (3 O), In at 2.50 Å (6 O)", "Bader_charge_e": 0.59}], "trapped_electrons": {"of_the_highest_filled_level": "Zn with 3 O has 18% (and gains 0.53 e), In with 5 O has 14% (and gains 0.51 e), Zn with 3 O has 7% (and gains 0.21 e)", "closest_of_those_metals": "Zn–Zn at 2.53 Å, against 3.05 in the perfect film"}, "H's_wavenumbers_cm⁻¹": [3745, 888, 555], "film's_change": {"furthest_move": "O by 2.74 Å", "move_over_0.5_Å": "1 O, 2 Zn and 1 Ga", "bonds_broken": "1 In–O, 1 Ga–O and 4 Zn–O", "bonds_made": "1 Ga–O and 1 Zn–O"}, "atoms_within_3.5_Å_xyz": "H 0.00 0.00 0.00; O -0.23 0.86 0.38; Ga -0.83 0.78 2.17; O 1.72 1.07 -1.87; Zn -1.20 2.35 -0.84; O -1.86 -1.97 0.78; O 0.43 -2.74 -0.59; In 1.85 2.19 -0.01; O 2.53 0.75 1.29; Ga -1.40 -2.53 -0.91; O -0.37 -0.70 3.09; Zn 0.14 1.61 -2.85; O -1.95 -1.40 -2.26", "formation_energy_eV": {"r²SCAN": 0.97, "HSE06": 0.76, "DD-PBE0": 0.39, "HISS": 0.63, "HSE06, relaxed": 0.72}, "notes": ["The film doesn't go back once this form is undone, but in r²SCAN stays 3.09 eV over where it began, which could hide a gain of its own."]}], "that_level_with_the_lower_of_H⁻_and_a_hydroxyl_beside_two_trapped_electrons_eV": {"r²SCAN": 0.9, "HSE06": 0.75, "DD-PBE0": 0.36, "HISS": 0.52, "HSE06, relaxed": 0.72}, "methods_agree_on_that_one's_sign": true, "note_on_it": "In r²SCAN it rests on a shallow trap, whose electrons the band may take in a larger cell.", "notes": ["The defect was undone at 76 minima of charge +1, and the film gained under 0.05 eV at each."], "run_times": ["rough r²SCAN relaxations of a search, in our DFT code, 179 runs (162 to 163 atoms): 156 to 2,370 s each on 4 vCPUs (AMD EPYC, Intel Xeon).", "r²SCAN single points at the search's sites, with the search for lower states, in our DFT code, 4 runs (163 atoms): 79 to 111 s each on one H200.", "r²SCAN relaxation and single point, in our DFT code, 9 runs (163 atoms): 13 to 24 s each on one H200.", "single points in HSE06, DD-PBE0, HISS, with the search for lower states, in our DFT code, 19 runs (162 to 163 atoms): 36 to 64 s each on one H200.", "HSE06 relaxation and single point, in our DFT code, 10 runs (162 to 163 atoms): 19 to 35 s each on one H200.", "r²SCAN relaxation and single point, in our DFT code, 6 runs (162 to 163 atoms): 152 to 369 s each on 8 vCPUs (AMD EPYC, Intel Xeon).", "rough r²SCAN relaxations of a search, in our DFT code (162 atoms): 54 s on 8 vCPUs (AMD EPYC).", "single points in r²SCAN, HSE06, DD-PBE0, HISS, with the search for lower states, in our DFT code (162 atoms): 134 s on one H200.", "single points in HSE06, with the search for lower states, in our DFT code (162 atoms): 33 s on one H200.", "the whole cell's rough r²SCAN force constants, by finite differences, in our DFT code, 15 runs (163 atoms): 117 to 207 s each on one H200.", "r²SCAN saddle search and single point, in our DFT code, 9 runs (163 atoms): 13 to 22 s each on one H200.", "HSE06 saddle search and single point, in our DFT code, 9 runs (163 atoms): 25 to 38 s each on one H200.", "the molecule H₂ in each method, in our DFT code (2 atoms): 43 s on one H200.", "r²SCAN saddle search and single point, in our DFT code, 3 runs (163 atoms): 295 to 458 s each on 8 vCPUs (Intel Xeon).", "single points in HSE06, DD-PBE0, HISS, with the search for lower states, in our DFT code, 6 runs (163 atoms): 41 to 68 s each on one H100.", "HSE06 saddle search and single point, in our DFT code, 3 runs (163 atoms): 26 to 30 s each on one H100.", "the whole cell's rough r²SCAN force constants, by finite differences, in our DFT code, 3 runs (163 atoms): 141 to 148 s each on one H100.", "r²SCAN force constants by finite differences, in our DFT code, 8 runs (163 atoms): 12 to 20 s each on one H200.", "HSE06 relaxation and single point, in our DFT code, 3 runs (163 atoms): 26 to 27 s each on one H100.", "r²SCAN force constants by finite differences, in our DFT code, 3 runs (163 atoms): 662 to 1,167 s each on 8 vCPUs (Intel Xeon)."]}